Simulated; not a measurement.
{"formula": "C15H15CuN2O6P", "space_group": "P-1", "property": "electric field gradients and quadrupole couplings", "method": {"name": "r²SCAN+rVV10", "program": "dft", "known_error": "In our tests on 74 crystals, none a known magnet or with a U, 83 quadrupole couplings lay typically 10% from the measured ones, but small ones can be far off, and in four salts with nearly degenerate d orbitals Fe's Mössbauer splittings were mostly 1.6 to 3 times too large."}, "notes": ["The gradients are for atoms at rest. Vzz is the tensor's principal value of largest size. A coupling is the size of eQVzz/h, for the isotope's tabulated quadrupole moment Q (Stone, IAEA, INDC(NDS)-0833, 2021). A site's number counts its element's sites in the structure's order.", "The gradients are those of the magnetic state, whose order, uneven filling of the orbitals or slight distortion can give a site a gradient or an asymmetry that the structure's symmetry forbids. Where it makes a site's atoms differ, the largest is given. An NQR line leaves out the hyperfine field of that order, which would split it.", "Our tests had no ²H, and no ¹⁴N in a molecule. Where water or a CH₃, NH₃ or NH₄ group turns, a measured coupling is an average, and can be far smaller.", "The remaining notes are on the crystal's structure and ground state.", "r²SCAN binds monovalent Cu in oxides too weakly against divalent Cu and the metal, by about 0.1 eV for each Cu atom in our test against measurement. So it makes Cu₂O unstable against CuO and Cu, though the real one is stable.", "Without a U, the gap in r²SCAN+rVV10 of a compound with moments on an open d shell can be several times too narrow.", "r²SCAN+rVV10 can choose the wrong magnetic order, or give one to a crystal that really has none."], "caution": "Some of these results are doubtful; see the notes after them.", "structure": {"cell": {"a": 7.68, "b": 10.224, "c": 11.447, "alpha": 111.61, "beta": 95.01, "gamma": 109.78}, "sites": [["N", "2i", 0.0732, 0.0685, 0.3264], ["N", "2i", 0.1537, 0.3646, 0.413], ["H", "2i", 0.0739, 0.1519, 0.8135], ["H", "2i", 0.0583, 0.7297, 0.3046], ["H", "2i", 0.1121, 0.5402, 0.3876], ["H", "2i", 0.1913, 0.1168, 0.0464], ["H", "2i", 0.1317, 0.4521, 0.9464], ["H", "2i", 0.1833, 0.277, 0.0952], ["H", "2i", 0.2415, 0.8914, 0.0796], ["H", "2i", 0.2953, 0.9005, 0.5218], ["H", "2i", 0.2681, 0.7564, 0.1323], ["H", "2i", 0.3306, 0.7423, 0.605], ["H", "2i", 0.4443, 0.5528, 0.2228], ["H", "2i", 0.4741, 0.8467, 0.9376], ["H", "2i", 0.4821, 0.1685, 0.6938], ["H", "2i", 0.4989, 0.6645, 0.7441], ["H", "2i", 0.4888, 0.2724, 0.9961], ["Cu", "2i", 0.0132, 0.8116, 0.7525], ["C", "2i", 0.0273, 0.9186, 0.28], ["C", "2i", 0.1047, 0.8534, 0.3476], ["C", "2i", 0.1875, 0.5123, 0.4532], ["C", "2i", 0.1998, 0.1611, 0.4424], ["C", "2i", 0.2342, 0.9467, 0.4657], ["C", "2i", 0.2414, 0.3207, 0.49], ["C", "2i", 0.2864, 0.1064, 0.5166], ["C", "2i", 0.2758, 0.7903, 0.052], ["C", "2i", 0.3099, 0.6232, 0.5727], ["C", "2i", 0.368, 0.4244, 0.6114], ["C", "2i", 0.3697, 0.0364, 0.8654], ["C", "2i", 0.4008, 0.58, 0.652], ["C", "2i", 0.4173, 0.2138, 0.6386], ["C", "2i", 0.4558, 0.3665, 0.6845], ["C", "2i", 0.4725, 0.8263, 0.0249], ["P", "2i", 0.0934, 0.6375, 0.9126], ["O", "2i", 0.0987, 0.3946, 0.0523], ["O", "2i", 0.1038, 0.6757, 0.7969], ["O", "2i", 0.1474, 0.494, 0.8781], ["O", "2i", 0.2026, 0.2037, 0.1259], ["O", "2i", 0.206, 0.9953, 0.8939], ["O", "2i", 0.3973, 0.9719, 0.7585]], "relaxed_in": "r²SCAN+rVV10", "starting_structure": "a measured one from the Crystallography Open Database"}, "values": {"sites": {"N1": {"Vzz_1e21_V_per_m2": -5.77, "asymmetry": 0.04, "isotope": "14N", "quadrupole_coupling_size_MHz": 2.85, "highest_NQR_line_MHz": 2.17}, "N2": {"Vzz_1e21_V_per_m2": -5.65, "asymmetry": 0.02, "isotope": "14N", "quadrupole_coupling_size_MHz": 2.79, "highest_NQR_line_MHz": 2.11}, "H1": {"Vzz_1e21_V_per_m2": 2.78, "asymmetry": 0.06, "isotope": "2H", "quadrupole_coupling_size_MHz": 0.192, "highest_NQR_line_MHz": 0.147}, "H2": {"Vzz_1e21_V_per_m2": 2.78, "asymmetry": 0.06, "isotope": "2H", "quadrupole_coupling_size_MHz": 0.192, "highest_NQR_line_MHz": 0.147}, "H3": {"Vzz_1e21_V_per_m2": 2.8, "asymmetry": 0.05, "isotope": "2H", "quadrupole_coupling_size_MHz": 0.193, "highest_NQR_line_MHz": 0.147}, "H4": {"Vzz_1e21_V_per_m2": 3.4, "asymmetry": 0.11, "isotope": "2H", "quadrupole_coupling_size_MHz": 0.235, "highest_NQR_line_MHz": 0.182}, "H5": {"Vzz_1e21_V_per_m2": 2.2, "asymmetry": 0.13, "isotope": "2H", "quadrupole_coupling_size_MHz": 0.152, "highest_NQR_line_MHz": 0.119}, "H6": {"Vzz_1e21_V_per_m2": 3.27, "asymmetry": 0.12, "isotope": "2H", "quadrupole_coupling_size_MHz": 0.226, "highest_NQR_line_MHz": 0.176}, "H7": {"Vzz_1e21_V_per_m2": 2.76, "asymmetry": 0.04, "isotope": "2H", "quadrupole_coupling_size_MHz": 0.191, "highest_NQR_line_MHz": 0.145}, "H8": {"Vzz_1e21_V_per_m2": 2.81, "asymmetry": 0.05, "isotope": "2H", "quadrupole_coupling_size_MHz": 0.194, "highest_NQR_line_MHz": 0.148}, "H9": {"Vzz_1e21_V_per_m2": 2.77, "asymmetry": 0.04, "isotope": "2H", "quadrupole_coupling_size_MHz": 0.192, "highest_NQR_line_MHz": 0.146}, "H10": {"Vzz_1e21_V_per_m2": 2.76, "asymmetry": 0.06, "isotope": "2H", "quadrupole_coupling_size_MHz": 0.191, "highest_NQR_line_MHz": 0.146}, "H11": {"Vzz_1e21_V_per_m2": 2.79, "asymmetry": 0.07, "isotope": "2H", "quadrupole_coupling_size_MHz": 0.193, "highest_NQR_line_MHz": 0.148}, "H12": {"Vzz_1e21_V_per_m2": 2.71, "asymmetry": 0.03, "isotope": "2H", "quadrupole_coupling_size_MHz": 0.187, "highest_NQR_line_MHz": 0.142}, "H13": {"Vzz_1e21_V_per_m2": 2.76, "asymmetry": 0.07, "isotope": "2H", "quadrupole_coupling_size_MHz": 0.191, "highest_NQR_line_MHz": 0.146}, "H14": {"Vzz_1e21_V_per_m2": 2.69, "asymmetry": 0.05, "isotope": "2H", "quadrupole_coupling_size_MHz": 0.186, "highest_NQR_line_MHz": 0.142}, "H15": {"Vzz_1e21_V_per_m2": 2.72, "asymmetry": 0.04, "isotope": "2H", "quadrupole_coupling_size_MHz": 0.188, "highest_NQR_line_MHz": 0.143}, "Cu": {"Vzz_1e21_V_per_m2": -12.5, "asymmetry": 0.15, "Vzz_axis": "at 84° to its shortest bond (to O)", "isotope": "63Cu", "quadrupole_coupling_size_MHz": 66.3, "highest_NQR_line_MHz": 33.3}, "C1": {"Vzz_1e21_V_per_m2": 3.25, "asymmetry": 0.76}, "C2": {"Vzz_1e21_V_per_m2": 3.05, "asymmetry": 0.2}, "C3": {"Vzz_1e21_V_per_m2": 3.26, "asymmetry": 0.79}, "C4": {"Vzz_1e21_V_per_m2": -2.34, "asymmetry": 0.83}, "C5": {"Vzz_1e21_V_per_m2": 3.89, "asymmetry": 0.14}, "C6": {"Vzz_1e21_V_per_m2": -2.28, "asymmetry": 0.88}, "C7": {"Vzz_1e21_V_per_m2": 2.88, "asymmetry": 0.12}, "C8": {"Vzz_1e21_V_per_m2": 0.55, "asymmetry": 0.47}, "C9": {"Vzz_1e21_V_per_m2": 3.2, "asymmetry": 0.22}, "C10": {"Vzz_1e21_V_per_m2": 2.86, "asymmetry": 0.19}, "C11": {"Vzz_1e21_V_per_m2": 3.85, "asymmetry": 0.53}, "C12": {"Vzz_1e21_V_per_m2": 4.28, "asymmetry": 0.18}, "C13": {"Vzz_1e21_V_per_m2": 3.0, "asymmetry": 0.42}, "C14": {"Vzz_1e21_V_per_m2": 3.1, "asymmetry": 0.35}, "C15": {"Vzz_1e21_V_per_m2": 0.79, "asymmetry": 0.45}, "P": {"Vzz_1e21_V_per_m2": 3.42, "asymmetry": 0.45}, "O1": {"Vzz_1e21_V_per_m2": 7.5, "asymmetry": 0.39, "isotope": "17O", "quadrupole_coupling_size_MHz": 4.64, "highest_NQR_line_MHz": 1.35}, "O2": {"Vzz_1e21_V_per_m2": 8.96, "asymmetry": 0.41, "isotope": "17O", "quadrupole_coupling_size_MHz": 5.55, "highest_NQR_line_MHz": 1.61}, "O3": {"Vzz_1e21_V_per_m2": 10.5, "asymmetry": 0.82, "isotope": "17O", "quadrupole_coupling_size_MHz": 6.53, "highest_NQR_line_MHz": 1.78}, "O4": {"Vzz_1e21_V_per_m2": -12.6, "asymmetry": 0.81, "isotope": "17O", "quadrupole_coupling_size_MHz": 7.82, "highest_NQR_line_MHz": 2.14}, "O5": {"Vzz_1e21_V_per_m2": 10.3, "asymmetry": 0.35, "isotope": "17O", "quadrupole_coupling_size_MHz": 6.35, "highest_NQR_line_MHz": 1.86}, "O6": {"Vzz_1e21_V_per_m2": -14.0, "asymmetry": 0.21, "isotope": "17O", "quadrupole_coupling_size_MHz": 8.65, "highest_NQR_line_MHz": 2.57}}}, "ground_state": {"method": "r²SCAN+rVV10", "program": "dft", "energy_above_hull_meV_per_atom": 185, "magnetic_order": "ferromagnetic", "kind_of_order_is_decided_in_this_method": false}, "notes_on_the_results": {"notes": ["By Löwdin's projections, Cu's d orbitals hold 9.28 electrons, and dxy + dx²−y² − (dxz + dyz)/2 − dz² is −0.59, with z along the axis of Vzz. These counts move charge from anions to cations, so they compare only between sites with like neighbours, and to about 0.03 electron. A positive imbalance makes Vzz more positive, but uneven p orbitals, which aren't counted, often outweigh it.", "Where the asymmetry is near 1, Vzz's sign and axis say little.", "The remaining notes are on the crystal's structure and ground state.", "Its volume ends 5% smaller than in the measured structure from which it began. The calculation leaves out thermal and zero-point expansion.", "The magnetic order is undecided, since the lowest states are too close to rank with confidence."]}, "run_times": {"this_property": ["r²SCAN+rVV10 single point with electric field gradients (80 atoms, 60 k-points, spin-polarised): 2.8 min on 16 vCPUs (Intel Xeon).", "r²SCAN+rVV10 single point (80 atoms, 60 k-points, spin-polarised): 3.7 min on 16 vCPUs (Intel Xeon).", "Together these used 1.7 vCPU-hours."]}}